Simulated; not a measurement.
{"formula": "Ba2Zn4In3Al", "space_group": "P-4m2", "property": "relaxed structure and formation energy", "method": {"name": "r²SCAN", "program": "dft", "known_error": "On alloys and other crystals with few anions or none in our tests, it missed measured formation enthalpies by 0.05 eV per atom and volumes by 1.5% on average. Its competing phases and elements may have used any of our builds. Put on one zero, their energies agreed within 0.13 meV per atom in nine of ten, but about one magnetic run in fifty ended in another state."}, "notes": ["A learned potential took the relaxation's first steps, and DFT finished it. No distortion of lower symmetry was looked for, except any that an order of spins or orbitals brings, so the crystal may be unstable against one.", "The hull is built from a list of measured and predicted phases of these elements, in the same method. Most of those were relaxed by a learned potential and then loosely by DFT, which in a few left the potential's cell as it was.", "The states at the Fermi level are averaged over about 0.1 eV.", "A label such as Zn1 counts that element's sites, in the structure's order.", "Our list of phases has no other structure of this formula, so none was compared."], "structure": {"cell": {"a": 4.646, "c": 11.464}, "sites": [["Ba", "2g", 0, 0.5, 0.249], ["Zn", "1a", 0, 0, 0], ["Zn", "1b", 0.5, 0.5, 0], ["Zn", "2g", 0, 0.5, 0.6292], ["In", "1c", 0.5, 0.5, 0.5], ["In", "2g", 0, 0.5, 0.8716], ["Al", "1d", 0, 0, 0.5]], "relaxed_in": "r²SCAN", "before_relaxation": {"source": "a calculated one from the Alexandria database", "space_group": "P-4m2", "cell": {"a": 4.708, "c": 11.511}, "sites": [["Ba", "2g", 0, 0.5, 0.2496], ["Zn", "1a", 0, 0, 0], ["Zn", "1b", 0.5, 0.5, 0], ["Zn", "2g", 0, 0.5, 0.6284], ["In", "1c", 0.5, 0.5, 0.5], ["In", "2g", 0, 0.5, 0.871], ["Al", "1d", 0, 0, 0.5]]}}, "values": {"formation_energy_eV_per_atom": -0.351, "energy_above_hull_meV_per_atom": 64, "cohesive_energy_eV_per_atom": 2.43, "band_gap_eV": 0.0, "states_at_fermi_level_per_eV_per_atom": 0.4, "unenhanced_sommerfeld_coefficient_mJ_per_K2_per_mol_of_atoms": 0.95, "density_g_per_cm3": 6.09, "volume_Å3_per_atom": 24.75, "magnetic_order": "none", "dimensions_of_bonding": 3, "is_polar": false, "nearest_neighbours_Å": {"Zn–Al": 2.75, "Zn–In": 2.75, "Ba–In": 3.56}, "neighbours": {"Ba": "6 In (4 at 3.56 and 2 at 3.70 Å), 8 Zn (4 at 3.57 and 4 at 3.68 Å) and 2 Al at 3.70 Å", "Zn1 and Zn2": "4 In at 2.75 Å, 4 Zn at 3.29 Å and 4 Ba at 3.68 Å", "Zn3": "3 In (2 at 2.75 and 1 at 2.78 Å), 2 Al at 2.75 Å and 4 Ba at 3.57 Å", "In1": "4 Zn at 2.75 Å, 4 Al at 3.29 Å and 4 Ba at 3.70 Å [distorted cuboctahedron]", "In2": "5 Zn (4 at 2.75 and 1 at 2.78 Å) and 4 Ba at 3.56 Å", "Al": "4 Zn at 2.75 Å, 4 In at 3.29 Å and 4 Ba at 3.70 Å [distorted cuboctahedron]"}, "lowest_mixture_of_other_formulas": [{"formula": "BaZn13", "space_group": "Fm-3c", "share_of_atoms": 0.42, "formation_energy_eV_per_atom": -0.216, "structure_is_from": "the Materials Project"}, {"formula": "BaIn2", "space_group": "Imma", "share_of_atoms": 0.405, "formation_energy_eV_per_atom": -0.655, "structure_is_from": "the Materials Project"}, {"formula": "BaAl4", "space_group": "I4/mmm", "share_of_atoms": 0.125, "formation_energy_eV_per_atom": -0.28, "structure_is_from": "the Materials Project"}, {"formula": "BaZnIn3", "space_group": "I4mm", "share_of_atoms": 0.05, "formation_energy_eV_per_atom": -0.479, "structure_is_from": "the Materials Project"}], "energy_above_that_mixture_meV_per_atom": 64}, "notes_on_the_results": {"notes": ["The formation energy is relative to bcc Ba, hcp Zn, tetragonal In and fcc Al.", "No lower state came from starting with parallel spins."]}, "run_times": {"relaxation_and_ground_state": ["The learned potential PET-MAD, first guess at the structure, which DFT may not use (10 atoms): 9 s on 4 vCPUs (AMD EPYC).", "r²SCAN single point, 5 runs (10 atoms): from 9 s (128 k-points, light settings) to 24 s (384 k-points) on 4 vCPUs (AMD EPYC), summing to 90 s.", "r²SCAN relaxation (10 atoms, 144 k-points, 4 steps): 18 s on 4 vCPUs (AMD EPYC).", "r²SCAN relaxation (10 atoms, 384 k-points, 4 steps): 17 s on 16 vCPUs (AMD EPYC).", "r²SCAN single point with band energies (10 atoms, 196 k-points, bands at 101 k-points): 15 s on 16 vCPUs (AMD EPYC).", "Together these used 16 vCPU-minutes."]}}